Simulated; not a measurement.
{"material": "amorphous Zr₀.₆Be₀.₄O₁.₆ on 4H-SiC", "family": "amorphous insulators on GaN and silicon carbide", "design": {"channel": "4H-SiC", "host": "Zr", "guest": "Be", "share": 0.4, "nitrogen": 0}, "what": "one periodic stack of amorphous Zr₀.₆Be₀.₄O₁.₆ and 4H-SiC(0001), with two interfaces", "formula": "Be16Zr24C120H24O76Si120", "method": "Quenched from the melt with the learned potential PET-MAD, and partly relaxed in r²SCAN with the channel's inner planes held. The barriers use this stack's line-up, HSE06 edges for the channel, and dielectric-dependent PBE0 edges for the vibrating glass. The channel is two mirrored halves, whose backs are capped with hydrogen and face each other across a gap.", "check_against_measurements": {"summary": "Barriers for holes were compared with 18 photoemission values from three groups, mostly of simple oxides on GaN. A change of insulator within one group's values was 0.63 eV off, against 1.03 eV for predicting no change, but among the metal oxides alone it was hardly better than predicting no change. Barriers for electrons failed the same check (1.6 eV off, no better than no change), and oxynitrides, the interface's own dipole and the other properties are unchecked.", "properties": {"barrier for holes": {"bar": "missed, with an error in a change of 0.63 eV, where 0.5 was allowed and predicting no change gives 1.03", "least_change_taken_as_resolved": "0.65 eV"}}, "failed": {"barrier for electrons": "an error in a change of 1.63 eV, against a bar of 0.50 and 1.60 for predicting no change"}}, "known_limit": "Against 12 measured cases on GaN and SiC, ten of this method's conduction edges were within about 0.8 eV, as often high as low. MgO's was about 3 eV too low, and that of an oxide of Al and Ti 1.5 eV too high. So a change in the barrier for electrons between insulators was no better than predicting none.", "caveats": ["By our own rule, a cell is partly crystallised if its cations' strongest Bragg peak is over half a perfect crystal's. Glassy ones have 0.15 to 0.4 of it, and some lie between.", "The hybrid's gaps of these glasses can miss those of real films by about 2 eV either way. Silica's is 9.9 eV against a measured 8.9 (Afanas'ev and Stesmans, 2000), and MgO's barriers on GaN are 2.3 eV for holes and 0.1 for electrons, against a measured 1.2 and 2.8 (Supardan and colleagues, 2019)."], "quench_ps": 13.8, "partly_crystallised": false, "strongest_bragg_peak_of_the_cations": 0.204, "barriers_ev": {"electrons": 0.66, "holes": 2.224}, "r2scan_gap_at_one_k_point_ev": 2.904, "largest_force_left_ev_angstrom": 0.095, "structure_from_learned_potential": {"lattice_angstrom": [[9.228, 5.328, 0.0], [-9.228, 5.328, 0.0], [0.0, 0.0, 43.321]], "sites_fractional": [["Si", 0.0048, 0.5017, 0.6334], ["Si", 0.1663, 0.8326, 0.6295], ["Si", 0.0014, 0.9997, 0.6323], ["Si", 0.167, 0.3368, 0.6332], ["Si", 0.3338, 0.6728, 0.634], ["Si", 0.3333, 0.1686, 0.6306], ["Si", 0.504, 0.5055, 0.6311], ["Si", 0.6716, 0.8354, 0.634], ["Si", 0.4968, 0.0043, 0.6354], ["Si", 0.6662, 0.3332, 0.6345], ["Si", 0.8366, 0.6697, 0.6331], ["Si", 0.8323, 0.1682, 0.6331], ["C", 0.167, 0.6669, 0.6169], ["C", 0.3334, 0.0013, 0.6175], ["C", 0.1661, 0.1692, 0.6182], ["C", 0.3344, 0.5039, 0.6188], ["C", 0.5035, 0.8385, 0.6204], ["C", 0.5018, 0.3359, 0.6181], ["C", 0.6709, 0.6701, 0.6179], ["C", 0.8355, 0.0027, 0.6186], ["C", 0.665, 0.167, 0.6192], ["C", 0.8348, 0.5007, 0.62], ["C", 1.0, 0.8341, 0.617], ["C", 0.9998, 0.3339, 0.6186], ["Si", 0.1666, 0.6662, 0.5741], ["Si", 0.3339, 0.0002, 0.5742], ["Si", 0.1661, 0.1671, 0.5744], ["Si", 0.3332, 0.5008, 0.5748], ["Si", 0.5008, 0.8347, 0.5757], ["Si", 0.5007, 0.3338, 0.5744], ["Si", 0.6676, 0.6676, 0.5745], ["Si", 0.8334, 0.0005, 0.5748], ["Si", 0.666, 0.1663, 0.5752], ["Si", 0.8335, 0.5, 0.5753], ["Si", 0.9994, 0.8332, 0.5739], ["Si", 0.9999, 0.3334, 0.5748], ["C", 0.1667, 0.5, 0.5601], ["C", 0.3333, 0.8333, 0.5601], ["C", 0.1667, 1.0, 0.5601], ["C", 0.3333, 0.3333, 0.5601], ["C", 0.5, 0.6667, 0.5601], ["C", 0.5, 0.1667, 0.5601], ["C", 0.6667, 0.5, 0.5601], ["C", 0.8333, 0.8333, 0.5601], ["C", 0.6667, 1.0, 0.5601], ["C", 0.8333, 0.3333, 0.5601], ["C", 0.0, 0.6667, 0.5601], ["C", 0.0, 0.1667, 0.5601], ["Si", 0.1667, 0.5, 0.5163], ["Si", 0.3333, 0.8333, 0.5163], ["Si", 0.1667, 1.0, 0.5163], ["Si", 0.3333, 0.3333, 0.5163], ["Si", 0.5, 0.6667, 0.5163], ["Si", 0.5, 0.1667, 0.5163], ["Si", 0.6667, 0.5, 0.5163], ["Si", 0.8333, 0.8333, 0.5163], ["Si", 0.6667, 1.0, 0.5163], ["Si", 0.8333, 0.3333, 0.5163], ["Si", 0.0, 0.6667, 0.5163], ["Si", 0.0, 0.1667, 0.5163], ["C", 0.1667, 0.6667, 0.5018], ["C", 0.3333, 0.0, 0.5018], ["C", 0.1667, 0.1667, 0.5018], ["C", 0.3333, 0.5, 0.5018], ["C", 0.5, 0.8333, 0.5018], ["C", 0.5, 0.3333, 0.5018], ["C", 0.6667, 0.6667, 0.5018], ["C", 0.8333, 0.0, 0.5018], ["C", 0.6667, 0.1667, 0.5018], ["C", 0.8333, 0.5, 0.5018], ["C", 0.0, 0.8333, 0.5018], ["C", 0.0, 0.3333, 0.5018], ["Si", 0.1667, 0.6667, 0.4582], ["Si", 0.3333, 0.0, 0.4582], ["Si", 0.1667, 0.1667, 0.4582], ["Si", 0.3333, 0.5, 0.4582], ["Si", 0.5, 0.8333, 0.4582], ["Si", 0.5, 0.3333, 0.4582], ["Si", 0.6667, 0.6667, 0.4582], ["Si", 0.8333, 0.0, 0.4582], ["Si", 0.6667, 0.1667, 0.4582], ["Si", 0.8333, 0.5, 0.4582], ["Si", 0.0, 0.8333, 0.4582], ["Si", 0.0, 0.3333, 0.4582], ["C", 1.0, 0.5, 0.4438], ["C", 0.1667, 0.8333, 0.4438], ["C", 0.0, 0.0, 0.4438], ["C", 0.1667, 0.3333, 0.4438], ["C", 0.3333, 0.6667, 0.4438], ["C", 0.3333, 0.1667, 0.4438], ["C", 0.5, 0.5, 0.4438], ["C", 0.6667, 0.8333, 0.4438], ["C", 0.5, 1.0, 0.4438], ["C", 0.6667, 0.3333, 0.4438], ["C", 0.8333, 0.6667, 0.4438], ["C", 0.8333, 0.1667, 0.4438], ["Si", 1.0, 0.5, 0.4001], ["Si", 0.1667, 0.8333, 0.4001], ["Si", 0.0, 0.0, 0.4001], ["Si", 0.1667, 0.3333, 0.4001], ["Si", 0.3333, 0.6667, 0.4001], ["Si", 0.3333, 0.1667, 0.4001], ["Si", 0.5, 0.5, 0.4001], ["Si", 0.6667, 0.8333, 0.4001], ["Si", 0.5, 1.0, 0.4001], ["Si", 0.6667, 0.3333, 0.4001], ["Si", 0.8333, 0.6667, 0.4001], ["Si", 0.8333, 0.1667, 0.4001], ["C", 0.1667, 0.6667, 0.3855], ["C", 0.3333, 0.0, 0.3855], ["C", 0.1667, 0.1667, 0.3855], ["C", 0.3333, 0.5, 0.3855], ["C", 0.5, 0.8333, 0.3855], ["C", 0.5, 0.3333, 0.3855], ["C", 0.6667, 0.6667, 0.3855], ["C", 0.8333, 0.0, 0.3855], ["C", 0.6667, 0.1667, 0.3855], ["C", 0.8333, 0.5, 0.3855], ["C", 0.0, 0.8333, 0.3855], ["C", 0.0, 0.3333, 0.3855], ["H", 0.1667, 0.6667, 0.3608], ["H", 0.3333, 0.0, 0.3608], ["H", 0.1667, 0.1667, 0.3608], ["H", 0.3333, 0.5, 0.3608], ["H", 0.5, 0.8333, 0.3608], ["H", 0.5, 0.3333, 0.3608], ["H", 0.6667, 0.6667, 0.3608], ["H", 0.8333, 0.0, 0.3608], ["H", 0.6667, 0.1667, 0.3608], ["H", 0.8333, 0.5, 0.3608], ["H", 0.0, 0.8333, 0.3608], ["H", 0.0, 0.3333, 0.3608], ["Si", 0.9987, 0.5038, 0.0001], ["Si", 0.1673, 0.8367, 0.0018], ["Si", 0.0019, 0.0034, 0.0019], ["Si", 0.1627, 0.3374, 0.9981], ["Si", 0.3288, 0.6696, 0.9981], ["Si", 0.3325, 0.1701, 0.9983], ["Si", 0.4957, 0.5004, 0.9993], ["Si", 0.6679, 0.838, 0.9981], ["Si", 0.4961, 0.999, 0.0021], ["Si", 0.6707, 0.3382, 0.0], ["Si", 0.8278, 0.6647, 0.9988], ["Si", 0.8277, 0.1668, 0.9993], ["C", 0.1653, 0.6685, 0.0147], ["C", 0.3323, 0.0049, 0.0154], ["C", 0.1681, 0.1728, 0.0141], ["C", 0.3297, 0.5031, 0.0133], ["C", 0.499, 0.832, 0.0141], ["C", 0.5005, 0.3348, 0.0132], ["C", 0.6643, 0.6693, 0.013], ["C", 0.8331, 0.0028, 0.0139], ["C", 0.6636, 0.168, 0.0147], ["C", 0.8333, 0.5034, 0.0151], ["C", 0.9968, 0.8324, 0.0143], ["C", 0.996, 0.3344, 0.0135], ["Si", 0.1666, 0.6668, 0.0582], ["Si", 0.3333, 0.0015, 0.0585], ["Si", 0.1675, 0.1684, 0.0578], ["Si", 0.3325, 0.5008, 0.0574], ["Si", 0.4997, 0.8321, 0.0578], ["Si", 0.4999, 0.3331, 0.0575], ["Si", 0.6662, 0.6673, 0.0574], ["Si", 0.833, 0.0005, 0.0579], ["Si", 0.6663, 0.1672, 0.0582], ["Si", 0.8335, 0.5008, 0.0583], ["Si", 0.9991, 0.8324, 0.0581], ["Si", 0.9994, 0.3333, 0.0576], ["C", 0.1667, 0.5, 0.0725], ["C", 0.3333, 0.8333, 0.0725], ["C", 0.1667, 1.0, 0.0725], ["C", 0.3333, 0.3333, 0.0725], ["C", 0.5, 0.6667, 0.0725], ["C", 0.5, 0.1667, 0.0725], ["C", 0.6667, 0.5, 0.0725], ["C", 0.8333, 0.8333, 0.0725], ["C", 0.6667, 1.0, 0.0725], ["C", 0.8333, 0.3333, 0.0725], ["C", 0.0, 0.6667, 0.0725], ["C", 0.0, 0.1667, 0.0725], ["Si", 0.1667, 0.5, 0.1162], ["Si", 0.3333, 0.8333, 0.1162], ["Si", 0.1667, 1.0, 0.1162], ["Si", 0.3333, 0.3333, 0.1162], ["Si", 0.5, 0.6667, 0.1162], ["Si", 0.5, 0.1667, 0.1162], ["Si", 0.6667, 0.5, 0.1162], ["Si", 0.8333, 0.8333, 0.1162], ["Si", 0.6667, 1.0, 0.1162], ["Si", 0.8333, 0.3333, 0.1162], ["Si", 0.0, 0.6667, 0.1162], ["Si", 0.0, 0.1667, 0.1162], ["C", 0.1667, 0.6667, 0.1308], ["C", 0.3333, 0.0, 0.1308], ["C", 0.1667, 0.1667, 0.1308], ["C", 0.3333, 0.5, 0.1308], ["C", 0.5, 0.8333, 0.1308], ["C", 0.5, 0.3333, 0.1308], ["C", 0.6667, 0.6667, 0.1308], ["C", 0.8333, 0.0, 0.1308], ["C", 0.6667, 0.1667, 0.1308], ["C", 0.8333, 0.5, 0.1308], ["C", 0.0, 0.8333, 0.1308], ["C", 0.0, 0.3333, 0.1308], ["Si", 0.1667, 0.6667, 0.1744], ["Si", 0.3333, 0.0, 0.1744], ["Si", 0.1667, 0.1667, 0.1744], ["Si", 0.3333, 0.5, 0.1744], ["Si", 0.5, 0.8333, 0.1744], ["Si", 0.5, 0.3333, 0.1744], ["Si", 0.6667, 0.6667, 0.1744], ["Si", 0.8333, 0.0, 0.1744], ["Si", 0.6667, 0.1667, 0.1744], ["Si", 0.8333, 0.5, 0.1744], ["Si", 0.0, 0.8333, 0.1744], ["Si", 0.0, 0.3333, 0.1744], ["C", 1.0, 0.5, 0.1888], ["C", 0.1667, 0.8333, 0.1888], ["C", 0.0, 0.0, 0.1888], ["C", 0.1667, 0.3333, 0.1888], ["C", 0.3333, 0.6667, 0.1888], ["C", 0.3333, 0.1667, 0.1888], ["C", 0.5, 0.5, 0.1888], ["C", 0.6667, 0.8333, 0.1888], ["C", 0.5, 1.0, 0.1888], ["C", 0.6667, 0.3333, 0.1888], ["C", 0.8333, 0.6667, 0.1888], ["C", 0.8333, 0.1667, 0.1888], ["Si", 1.0, 0.5, 0.2325], ["Si", 0.1667, 0.8333, 0.2325], ["Si", 0.0, 0.0, 0.2325], ["Si", 0.1667, 0.3333, 0.2325], ["Si", 0.3333, 0.6667, 0.2325], ["Si", 0.3333, 0.1667, 0.2325], ["Si", 0.5, 0.5, 0.2325], ["Si", 0.6667, 0.8333, 0.2325], ["Si", 0.5, 1.0, 0.2325], ["Si", 0.6667, 0.3333, 0.2325], ["Si", 0.8333, 0.6667, 0.2325], ["Si", 0.8333, 0.1667, 0.2325], ["C", 0.1667, 0.6667, 0.247], ["C", 0.3333, 0.0, 0.247], ["C", 0.1667, 0.1667, 0.247], ["C", 0.3333, 0.5, 0.247], ["C", 0.5, 0.8333, 0.247], ["C", 0.5, 0.3333, 0.247], ["C", 0.6667, 0.6667, 0.247], ["C", 0.8333, 0.0, 0.247], ["C", 0.6667, 0.1667, 0.247], ["C", 0.8333, 0.5, 0.247], ["C", 0.0, 0.8333, 0.247], ["C", 0.0, 0.3333, 0.247], ["H", 0.1667, 0.6667, 0.2717], ["H", 0.3333, 0.0, 0.2717], ["H", 0.1667, 0.1667, 0.2717], ["H", 0.3333, 0.5, 0.2717], ["H", 0.5, 0.8333, 0.2717], ["H", 0.5, 0.3333, 0.2717], ["H", 0.6667, 0.6667, 0.2717], ["H", 0.8333, 0.0, 0.2717], ["H", 0.6667, 0.1667, 0.2717], ["H", 0.8333, 0.5, 0.2717], ["H", 0.0, 0.8333, 0.2717], ["H", 0.0, 0.3333, 0.2717], ["O", 0.8297, 0.1661, 0.6714], ["O", 0.943, 0.8454, 0.8025], ["O", 0.5623, 0.6133, 0.786], ["O", 0.1726, 0.3411, 0.6715], ["O", 0.7931, 0.7657, 0.9063], ["O", 0.6428, 0.1553, 0.9163], ["Zr", 0.3518, 0.3486, 0.6968], ["Be", 0.3217, 0.8443, 0.9492], ["O", 0.5814, 0.217, 0.754], ["Zr", 0.1875, 0.8588, 0.8117], ["O", 0.0787, 0.8611, 0.7161], ["O", 0.8162, 0.6397, 0.9611], ["Be", 0.8795, 0.0322, 0.866], ["O", 0.0612, 0.4335, 0.7668], ["O", 0.3085, 0.6829, 0.96], ["O", 0.8317, 0.8491, 0.7265], ["O", 0.9911, 0.4782, 0.8371], ["Be", 0.7479, 0.6154, 0.9225], ["O", 0.5982, 0.8893, 0.7809], ["Zr", 0.6229, 0.6787, 0.8703], ["Zr", 0.1406, 0.4854, 0.9271], ["O", 0.8773, 0.1571, 0.8461], ["O", 0.328, 0.1695, 0.6686], ["Be", 0.8549, 0.5166, 0.9485], ["Zr", 0.4893, 0.8258, 0.7422], ["Zr", 0.399, 0.621, 0.8069], ["O", 0.253, 0.7125, 0.8282], ["Zr", 0.3325, 0.3004, 0.8359], ["O", 0.6941, 0.834, 0.6713], ["O", 0.3534, 0.3284, 0.7869], ["Be", 0.8825, 0.7912, 0.836], ["O", 0.022, 0.0022, 0.9644], ["O", 0.4712, 0.5095, 0.8446], ["O", 0.1552, 0.6131, 0.721], ["O", 0.7711, 0.1925, 0.7947], ["O", 0.7865, 0.0287, 0.9004], ["O", 0.8501, 0.3328, 0.7229], ["O", 0.0007, 0.1722, 0.7267], ["O", 0.2098, 0.4441, 0.8275], ["Zr", 0.9616, 0.7919, 0.7561], ["Zr", 0.9885, 0.3251, 0.8059], ["Be", 0.0557, 0.0231, 0.8024], ["O", 0.1542, 0.8277, 0.6678], ["O", 0.9944, 0.5107, 0.9617], ["O", 0.5872, 0.5177, 0.9054], ["Zr", 0.398, 0.3706, 0.9236], ["O", 0.3206, 0.2264, 0.8834], ["Be", 0.174, 0.9948, 0.9512], ["O", 0.2506, 0.3957, 0.7293], ["O", 0.5174, 0.7751, 0.839], ["O", 0.4809, 0.4825, 0.9624], ["O", 0.1564, 0.3505, 0.9604], ["O", 0.0318, 0.5101, 0.671], ["Be", 0.6484, 0.3578, 0.8321], ["Zr", 0.0552, 0.3932, 0.7133], ["O", 0.7748, 0.6321, 0.8489], ["O", 0.1091, 0.942, 0.9185], ["Zr", 0.7815, 0.2231, 0.8802], ["Zr", 0.5952, 0.943, 0.9284], ["O", 0.3141, 0.1584, 0.9598], ["Be", 0.1561, 0.554, 0.8457], ["O", 0.4808, 0.9762, 0.9646], ["O", 0.3959, 0.0118, 0.7977], ["O", 0.8517, 0.6889, 0.6716], ["O", 0.5312, 0.7795, 0.8964], ["O", 0.0317, 0.16, 0.795], ["O", 0.3941, 0.9635, 0.7353], ["Be", 0.721, 0.2306, 0.9464], ["O", 0.7374, 0.3686, 0.8608], ["Zr", 0.8439, 0.0113, 0.7014], ["O", 0.0957, 0.7206, 0.7747], ["Zr", 0.6915, 0.9877, 0.8199], ["O", 0.8002, 0.1577, 0.9617], ["O", 0.9577, 0.3618, 0.9033], ["O", 0.59, 0.0562, 0.848], ["Zr", 0.6648, 0.1969, 0.7075], ["O", 0.3177, 0.6848, 0.6707], ["O", 0.6692, 0.0129, 0.7204], ["Be", 0.0038, 0.8299, 0.6827], ["O", 0.3259, 0.9607, 0.8546], ["O", 0.5355, 0.4376, 0.7232], ["O", 0.3228, 0.6749, 0.7694], ["O", 0.6824, 0.8577, 0.9598], ["O", 0.8553, 0.553, 0.9129], ["Zr", 0.3722, 0.8028, 0.8715], ["O", 0.5289, 0.6915, 0.7206], ["Zr", 0.9143, 0.5749, 0.8688], ["Zr", 0.2861, 0.9971, 0.701], ["O", 0.1746, 0.0702, 0.8296], ["O", 0.4854, 0.2436, 0.8334], ["O", 0.1902, 0.8592, 0.9641], ["O", 0.661, 0.3222, 0.672], ["O", 0.4764, 0.02, 0.6732], ["Zr", 0.1727, 0.2101, 0.7575], ["O", 0.0158, 0.0544, 0.8822], ["O", 0.0413, 0.7976, 0.8525], ["O", 0.3748, 0.8812, 0.9144], ["O", 0.5145, 0.5125, 0.669], ["O", 0.1352, 0.0095, 0.771], ["Zr", 0.5822, 0.4564, 0.7694], ["O", 0.29, 0.4556, 0.9072], ["O", 0.7041, 0.3522, 0.9619], ["O", 0.2919, 0.1668, 0.7243], ["O", 0.7933, 0.884, 0.8461], ["O", 0.702, 0.4019, 0.798], ["Be", 0.6979, 0.2711, 0.7805], ["Zr", 0.1817, 0.0111, 0.8766], ["Be", 0.1727, 0.6501, 0.6858], ["O", 0.1798, 0.6182, 0.8827], ["Be", 0.1556, 0.6141, 0.7586], ["O", 0.7757, 0.6049, 0.7462], ["Zr", 0.9163, 0.9567, 0.9227], ["Be", 0.4599, 0.0807, 0.8331], ["O", 0.0, 0.9799, 0.6704], ["Zr", 0.6758, 0.6494, 0.7058], ["Be", 0.446, 0.0695, 0.7646]]}, "structure_after_r2scan": {"lattice_angstrom": [[9.228, 5.328, 0.0], [-9.228, 5.328, 0.0], [0.0, 0.0, 43.321]], "sites_fractional": [["Si", 0.0051, 0.4998, 0.6335], ["Si", 0.1664, 0.832, 0.6291], ["Si", 0.0014, 0.9976, 0.6323], ["Si", 0.1674, 0.3344, 0.6332], ["Si", 0.3341, 0.671, 0.6339], ["Si", 0.3333, 0.1663, 0.6306], ["Si", 0.5037, 0.5028, 0.6312], ["Si", 0.6707, 0.8324, 0.6339], ["Si", 0.4974, 0.0024, 0.635], ["Si", 0.6671, 0.3313, 0.6344], ["Si", 0.8365, 0.6675, 0.6329], ["Si", 0.8331, 0.1662, 0.6333], ["C", 0.1673, 0.6658, 0.6171], ["C", 0.334, 0.0, 0.6173], ["C", 0.1662, 0.1671, 0.6182], ["C", 0.3346, 0.5022, 0.6189], ["C", 0.5034, 0.8365, 0.6203], ["C", 0.5021, 0.3338, 0.6182], ["C", 0.6701, 0.6675, 0.618], ["C", 0.8353, 0.0007, 0.6188], ["C", 0.6662, 0.1655, 0.6192], ["C", 0.8353, 0.4991, 0.62], ["C", 0.9996, 0.8324, 0.6168], ["C", 0.0002, 0.3321, 0.6188], ["Si", 0.1665, 0.6659, 0.5742], ["Si", 0.334, 0.0, 0.5741], ["Si", 0.166, 0.1667, 0.5745], ["Si", 0.3332, 0.5005, 0.5749], ["Si", 0.5008, 0.8343, 0.5756], ["Si", 0.5008, 0.3334, 0.5745], ["Si", 0.6675, 0.667, 0.5745], ["Si", 0.8335, 0.0002, 0.5749], ["Si", 0.6662, 0.166, 0.5752], ["Si", 0.8336, 0.4997, 0.5753], ["Si", 0.9992, 0.8329, 0.5738], ["Si", 0.9999, 0.333, 0.5749], ["C", 0.1667, 0.5, 0.5601], ["C", 0.3333, 0.8333, 0.5601], ["C", 0.1667, 1.0, 0.5601], ["C", 0.3333, 0.3333, 0.5601], ["C", 0.5, 0.6667, 0.5601], ["C", 0.5, 0.1667, 0.5601], ["C", 0.6667, 0.5, 0.5601], ["C", 0.8333, 0.8333, 0.5601], ["C", 0.6667, 1.0, 0.5601], ["C", 0.8333, 0.3333, 0.5601], ["C", 0.0, 0.6667, 0.5601], ["C", 0.0, 0.1667, 0.5601], ["Si", 0.1667, 0.5, 0.5163], ["Si", 0.3333, 0.8333, 0.5163], ["Si", 0.1667, 1.0, 0.5163], ["Si", 0.3333, 0.3333, 0.5163], ["Si", 0.5, 0.6667, 0.5163], ["Si", 0.5, 0.1667, 0.5163], ["Si", 0.6667, 0.5, 0.5163], ["Si", 0.8333, 0.8333, 0.5163], ["Si", 0.6667, 1.0, 0.5163], ["Si", 0.8333, 0.3333, 0.5163], ["Si", 0.0, 0.6667, 0.5163], ["Si", 0.0, 0.1667, 0.5163], ["C", 0.1667, 0.6667, 0.5018], ["C", 0.3333, 0.0, 0.5018], ["C", 0.1667, 0.1667, 0.5018], ["C", 0.3333, 0.5, 0.5018], ["C", 0.5, 0.8333, 0.5018], ["C", 0.5, 0.3333, 0.5018], ["C", 0.6667, 0.6667, 0.5018], ["C", 0.8333, 0.0, 0.5018], ["C", 0.6667, 0.1667, 0.5018], ["C", 0.8333, 0.5, 0.5018], ["C", 0.0, 0.8333, 0.5018], ["C", 0.0, 0.3333, 0.5018], ["Si", 0.1667, 0.6667, 0.4582], ["Si", 0.3333, 0.0, 0.4582], ["Si", 0.1667, 0.1667, 0.4582], ["Si", 0.3333, 0.5, 0.4582], ["Si", 0.5, 0.8333, 0.4582], ["Si", 0.5, 0.3333, 0.4582], ["Si", 0.6667, 0.6667, 0.4582], ["Si", 0.8333, 0.0, 0.4582], ["Si", 0.6667, 0.1667, 0.4582], ["Si", 0.8333, 0.5, 0.4582], ["Si", 0.0, 0.8333, 0.4582], ["Si", 0.0, 0.3333, 0.4582], ["C", 1.0, 0.5, 0.4438], ["C", 0.1667, 0.8333, 0.4438], ["C", 0.0, 0.0, 0.4438], ["C", 0.1667, 0.3333, 0.4438], ["C", 0.3333, 0.6667, 0.4438], ["C", 0.3333, 0.1667, 0.4438], ["C", 0.5, 0.5, 0.4438], ["C", 0.6667, 0.8333, 0.4438], ["C", 0.5, 1.0, 0.4438], ["C", 0.6667, 0.3333, 0.4438], ["C", 0.8333, 0.6667, 0.4438], ["C", 0.8333, 0.1667, 0.4438], ["Si", 1.0, 0.5, 0.4001], ["Si", 0.1667, 0.8333, 0.4001], ["Si", 0.0, 0.0, 0.4001], ["Si", 0.1667, 0.3333, 0.4001], ["Si", 0.3333, 0.6667, 0.4001], ["Si", 0.3333, 0.1667, 0.4001], ["Si", 0.5, 0.5, 0.4001], ["Si", 0.6667, 0.8333, 0.4001], ["Si", 0.5, 1.0, 0.4001], ["Si", 0.6667, 0.3333, 0.4001], ["Si", 0.8333, 0.6667, 0.4001], ["Si", 0.8333, 0.1667, 0.4001], ["C", 0.1667, 0.6667, 0.3855], ["C", 0.3333, 0.0, 0.3855], ["C", 0.1667, 0.1667, 0.3855], ["C", 0.3333, 0.5, 0.3855], ["C", 0.5, 0.8333, 0.3855], ["C", 0.5, 0.3333, 0.3855], ["C", 0.6667, 0.6667, 0.3855], ["C", 0.8333, 0.0, 0.3855], ["C", 0.6667, 0.1667, 0.3855], ["C", 0.8333, 0.5, 0.3855], ["C", 0.0, 0.8333, 0.3855], ["C", 0.0, 0.3333, 0.3855], ["H", 0.1667, 0.6667, 0.3608], ["H", 0.3333, 0.0, 0.3608], ["H", 0.1667, 0.1667, 0.3608], ["H", 0.3333, 0.5, 0.3608], ["H", 0.5, 0.8333, 0.3608], ["H", 0.5, 0.3333, 0.3608], ["H", 0.6667, 0.6667, 0.3608], ["H", 0.8333, 0.0, 0.3608], ["H", 0.6667, 0.1667, 0.3608], ["H", 0.8333, 0.5, 0.3608], ["H", 0.0, 0.8333, 0.3608], ["H", 0.0, 0.3333, 0.3608], ["Si", 0.9993, 0.5009, 0.0003], ["Si", 0.1673, 0.8338, 0.0019], ["Si", 0.0017, 0.0004, 0.0018], ["Si", 0.1623, 0.3345, 0.9987], ["Si", 0.3289, 0.6665, 0.9985], ["Si", 0.3321, 0.1671, 0.9985], ["Si", 0.4952, 0.4969, 0.9992], ["Si", 0.668, 0.8348, 0.9985], ["Si", 0.496, 0.996, 0.0018], ["Si", 0.6707, 0.3348, 0.0], ["Si", 0.8279, 0.6614, 0.9989], ["Si", 0.8282, 0.164, 0.9995], ["C", 0.1654, 0.6662, 0.0149], ["C", 0.3326, 0.0023, 0.0154], ["C", 0.1676, 0.17, 0.0141], ["C", 0.3302, 0.5005, 0.0134], ["C", 0.4993, 0.83, 0.0141], ["C", 0.5007, 0.3322, 0.0131], ["C", 0.664, 0.666, 0.0129], ["C", 0.8335, 0.0001, 0.014], ["C", 0.6633, 0.165, 0.0146], ["C", 0.8334, 0.5005, 0.015], ["C", 0.9967, 0.8297, 0.0142], ["C", 0.9958, 0.3319, 0.0138], ["Si", 0.1665, 0.6663, 0.0582], ["Si", 0.3335, 0.0012, 0.0584], ["Si", 0.1673, 0.1679, 0.0578], ["Si", 0.3326, 0.5005, 0.0574], ["Si", 0.4997, 0.8317, 0.0578], ["Si", 0.4999, 0.3324, 0.0575], ["Si", 0.6661, 0.6667, 0.0573], ["Si", 0.8332, 0.0001, 0.0579], ["Si", 0.666, 0.1666, 0.0581], ["Si", 0.8334, 0.5002, 0.0582], ["Si", 0.9989, 0.8318, 0.058], ["Si", 0.9991, 0.3328, 0.0577], ["C", 0.1667, 0.5, 0.0725], ["C", 0.3333, 0.8333, 0.0725], ["C", 0.1667, 1.0, 0.0725], ["C", 0.3333, 0.3333, 0.0725], ["C", 0.5, 0.6667, 0.0725], ["C", 0.5, 0.1667, 0.0725], ["C", 0.6667, 0.5, 0.0725], ["C", 0.8333, 0.8333, 0.0725], ["C", 0.6667, 1.0, 0.0725], ["C", 0.8333, 0.3333, 0.0725], ["C", 0.0, 0.6667, 0.0725], ["C", 0.0, 0.1667, 0.0725], ["Si", 0.1667, 0.5, 0.1162], ["Si", 0.3333, 0.8333, 0.1162], ["Si", 0.1667, 1.0, 0.1162], ["Si", 0.3333, 0.3333, 0.1162], ["Si", 0.5, 0.6667, 0.1162], ["Si", 0.5, 0.1667, 0.1162], ["Si", 0.6667, 0.5, 0.1162], ["Si", 0.8333, 0.8333, 0.1162], ["Si", 0.6667, 1.0, 0.1162], ["Si", 0.8333, 0.3333, 0.1162], ["Si", 0.0, 0.6667, 0.1162], ["Si", 0.0, 0.1667, 0.1162], ["C", 0.1667, 0.6667, 0.1308], ["C", 0.3333, 0.0, 0.1308], ["C", 0.1667, 0.1667, 0.1308], ["C", 0.3333, 0.5, 0.1308], ["C", 0.5, 0.8333, 0.1308], ["C", 0.5, 0.3333, 0.1308], ["C", 0.6667, 0.6667, 0.1308], ["C", 0.8333, 0.0, 0.1308], ["C", 0.6667, 0.1667, 0.1308], ["C", 0.8333, 0.5, 0.1308], ["C", 0.0, 0.8333, 0.1308], ["C", 0.0, 0.3333, 0.1308], ["Si", 0.1667, 0.6667, 0.1744], ["Si", 0.3333, 0.0, 0.1744], ["Si", 0.1667, 0.1667, 0.1744], ["Si", 0.3333, 0.5, 0.1744], ["Si", 0.5, 0.8333, 0.1744], ["Si", 0.5, 0.3333, 0.1744], ["Si", 0.6667, 0.6667, 0.1744], ["Si", 0.8333, 0.0, 0.1744], ["Si", 0.6667, 0.1667, 0.1744], ["Si", 0.8333, 0.5, 0.1744], ["Si", 0.0, 0.8333, 0.1744], ["Si", 0.0, 0.3333, 0.1744], ["C", 1.0, 0.5, 0.1888], ["C", 0.1667, 0.8333, 0.1888], ["C", 0.0, 0.0, 0.1888], ["C", 0.1667, 0.3333, 0.1888], ["C", 0.3333, 0.6667, 0.1888], ["C", 0.3333, 0.1667, 0.1888], ["C", 0.5, 0.5, 0.1888], ["C", 0.6667, 0.8333, 0.1888], ["C", 0.5, 1.0, 0.1888], ["C", 0.6667, 0.3333, 0.1888], ["C", 0.8333, 0.6667, 0.1888], ["C", 0.8333, 0.1667, 0.1888], ["Si", 1.0, 0.5, 0.2325], ["Si", 0.1667, 0.8333, 0.2325], ["Si", 0.0, 0.0, 0.2325], ["Si", 0.1667, 0.3333, 0.2325], ["Si", 0.3333, 0.6667, 0.2325], ["Si", 0.3333, 0.1667, 0.2325], ["Si", 0.5, 0.5, 0.2325], ["Si", 0.6667, 0.8333, 0.2325], ["Si", 0.5, 1.0, 0.2325], ["Si", 0.6667, 0.3333, 0.2325], ["Si", 0.8333, 0.6667, 0.2325], ["Si", 0.8333, 0.1667, 0.2325], ["C", 0.1667, 0.6667, 0.247], ["C", 0.3333, 0.0, 0.247], ["C", 0.1667, 0.1667, 0.247], ["C", 0.3333, 0.5, 0.247], ["C", 0.5, 0.8333, 0.247], ["C", 0.5, 0.3333, 0.247], ["C", 0.6667, 0.6667, 0.247], ["C", 0.8333, 0.0, 0.247], ["C", 0.6667, 0.1667, 0.247], ["C", 0.8333, 0.5, 0.247], ["C", 0.0, 0.8333, 0.247], ["C", 0.0, 0.3333, 0.247], ["H", 0.1667, 0.6667, 0.2717], ["H", 0.3333, 0.0, 0.2717], ["H", 0.1667, 0.1667, 0.2717], ["H", 0.3333, 0.5, 0.2717], ["H", 0.5, 0.8333, 0.2717], ["H", 0.5, 0.3333, 0.2717], ["H", 0.6667, 0.6667, 0.2717], ["H", 0.8333, 0.0, 0.2717], ["H", 0.6667, 0.1667, 0.2717], ["H", 0.8333, 0.5, 0.2717], ["H", 0.0, 0.8333, 0.2717], ["H", 0.0, 0.3333, 0.2717], ["O", 0.8315, 0.1625, 0.6717], ["O", 0.949, 0.8315, 0.8031], ["O", 0.561, 0.6, 0.7865], ["O", 0.1733, 0.3356, 0.6716], ["O", 0.7925, 0.7548, 0.9062], ["O", 0.6445, 0.1456, 0.9164], ["Zr", 0.3523, 0.3411, 0.6968], ["Be", 0.3217, 0.8389, 0.9493], ["O", 0.5806, 0.2021, 0.7535], ["Zr", 0.1858, 0.8456, 0.8119], ["O", 0.0798, 0.8536, 0.716], ["O", 0.8164, 0.6338, 0.9611], ["Be", 0.8799, 0.0188, 0.866], ["O", 0.0644, 0.4211, 0.7676], ["O", 0.3093, 0.6782, 0.9602], ["O", 0.833, 0.8396, 0.7261], ["O", 0.9912, 0.4638, 0.8379], ["Be", 0.7485, 0.6063, 0.9226], ["O", 0.6061, 0.881, 0.7802], ["Zr", 0.6231, 0.6653, 0.8702], ["Zr", 0.142, 0.4786, 0.9277], ["O", 0.8765, 0.1431, 0.8464], ["O", 0.3282, 0.1648, 0.6686], ["Be", 0.8563, 0.5108, 0.9488], ["Zr", 0.4923, 0.8171, 0.7421], ["Zr", 0.3954, 0.6035, 0.807], ["O", 0.2516, 0.6978, 0.8287], ["Zr", 0.3332, 0.2861, 0.8362], ["O", 0.6926, 0.8287, 0.6713], ["O", 0.354, 0.3178, 0.7872], ["Be", 0.8842, 0.7784, 0.8364], ["O", 0.0225, 0.9978, 0.9643], ["O", 0.4707, 0.4938, 0.8452], ["O", 0.1561, 0.5988, 0.7214], ["O", 0.7712, 0.1811, 0.7951], ["O", 0.7866, 0.017, 0.9004], ["O", 0.8507, 0.3238, 0.7234], ["O", 0.9998, 0.1611, 0.7269], ["O", 0.2094, 0.43, 0.8282], ["Zr", 0.9637, 0.7818, 0.7558], ["Zr", 0.9882, 0.312, 0.8065], ["Be", 0.0578, 0.0108, 0.8025], ["O", 0.1543, 0.8312, 0.6672], ["O", 0.9958, 0.5067, 0.9619], ["O", 0.5885, 0.5069, 0.9057], ["Zr", 0.3988, 0.3599, 0.924], ["O", 0.3205, 0.2141, 0.8837], ["Be", 0.1748, 0.9901, 0.9513], ["O", 0.2506, 0.3856, 0.7296], ["O", 0.5173, 0.7592, 0.8387], ["O", 0.479, 0.4766, 0.9623], ["O", 0.1546, 0.346, 0.961], ["O", 0.0324, 0.5049, 0.6711], ["Be", 0.6485, 0.3424, 0.832], ["Zr", 0.0537, 0.3796, 0.7129], ["O", 0.7753, 0.6195, 0.849], ["O", 0.1092, 0.9324, 0.9189], ["Zr", 0.7838, 0.2113, 0.8805], ["Zr", 0.5938, 0.9322, 0.9286], ["O", 0.3142, 0.1539, 0.9598], ["Be", 0.1561, 0.5399, 0.8464], ["O", 0.4805, 0.9715, 0.9643], ["O", 0.3946, 0.9974, 0.7975], ["O", 0.8526, 0.6854, 0.6715], ["O", 0.5322, 0.7692, 0.8964], ["O", 0.0329, 0.1475, 0.7955], ["O", 0.3905, 0.9492, 0.7352], ["Be", 0.721, 0.223, 0.9466], ["O", 0.7374, 0.3554, 0.8609], ["Zr", 0.8423, 0.0007, 0.7011], ["O", 0.0974, 0.7086, 0.7744], ["Zr", 0.6914, 0.9737, 0.8199], ["O", 0.8016, 0.1529, 0.962], ["O", 0.9575, 0.353, 0.9037], ["O", 0.5876, 0.0401, 0.848], ["Zr", 0.667, 0.1903, 0.7066], ["O", 0.3191, 0.6821, 0.6708], ["O", 0.6683, 0.0044, 0.7198], ["Be", 0.0056, 0.8271, 0.6824], ["O", 0.3251, 0.9476, 0.8543], ["O", 0.5359, 0.4278, 0.7231], ["O", 0.3261, 0.6652, 0.7696], ["O", 0.6809, 0.851, 0.9601], ["O", 0.8564, 0.5439, 0.9132], ["Zr", 0.3737, 0.7922, 0.8712], ["O", 0.5295, 0.6806, 0.7209], ["Zr", 0.9145, 0.5621, 0.869], ["Zr", 0.2875, 0.9903, 0.7006], ["O", 0.1756, 0.0559, 0.8297], ["O", 0.4857, 0.2287, 0.8336], ["O", 0.1907, 0.8548, 0.9642], ["O", 0.6634, 0.3199, 0.6721], ["O", 0.4797, 0.0178, 0.673], ["Zr", 0.1728, 0.2008, 0.7576], ["O", 0.0163, 0.042, 0.8821], ["O", 0.0411, 0.7847, 0.8535], ["O", 0.3729, 0.8698, 0.9141], ["O", 0.5137, 0.5063, 0.6692], ["O", 0.1341, 0.9989, 0.7707], ["Zr", 0.5831, 0.4456, 0.7692], ["O", 0.288, 0.4424, 0.908], ["O", 0.7048, 0.3457, 0.9619], ["O", 0.2938, 0.1589, 0.7247], ["O", 0.795, 0.8711, 0.846], ["O", 0.6999, 0.3871, 0.7979], ["Be", 0.6976, 0.2579, 0.78], ["Zr", 0.1827, 0.9989, 0.8771], ["Be", 0.1743, 0.6347, 0.6865], ["O", 0.1819, 0.6066, 0.883], ["Be", 0.1583, 0.6019, 0.7589], ["O", 0.7756, 0.5957, 0.7462], ["Zr", 0.9161, 0.9455, 0.9227], ["Be", 0.4585, 0.0659, 0.8329], ["O", 0.9995, 0.9766, 0.6705], ["Zr", 0.6765, 0.6397, 0.7054], ["Be", 0.4435, 0.0556, 0.7641]]}, "definitions": "The barrier for holes is the channel's valence edge less the insulator's, and that for electrons is the insulator's conduction edge less the channel's. By our own rule, the glass's valence edge passes over one filled level for every 20 anions, which in oxides usually puts it 0.2 to 0.7 eV under the highest, and with nitrogen can put it further. Its conduction edge passes over up to as many empty levels that are spread over fewer than ten atoms.", "run_times": ["r²SCAN and HSE06 on the channel's crystal (8 atoms): 8 s on 16 vCPUs (Intel Xeon).", "melt, quench and vibrations of the glass with PET-MAD, 6 runs (112 atoms): 928 to 2,908 s each on 4 vCPUs (AMD EPYC, Intel Xeon).", "r²SCAN relaxation of the glass in the DFT code, 6 runs (112 atoms): 123 to 518 s each on 16 vCPUs (AMD EPYC, Intel Xeon).", "levels of the glass in the DFT code, once with HSE06 and twice with dielectric-dependent PBE0, 6 runs (112 atoms): 286 to 449 s each on 16 vCPUs (AMD EPYC, Intel Xeon).", "melt and quench of the insulator on the channel with PET-MAD, 10 runs (284 atoms): 678 to 1,928 s each on 16 vCPUs (Intel Xeon).", "r²SCAN relaxation of the stack in the DFT code, 10 runs (380 atoms): 166 to 550 s each on 16 vCPUs (AMD EPYC, Intel Xeon)."]}